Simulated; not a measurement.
{"formula": "Rb2NaCrBr6", "space_group": "Fm-3m", "property": "refractive index and optical absorption", "method": {"name": "r²SCAN+U+rVV10 by independent particles, moved to HSE06's gap, without excitons, local fields, phonons or spin–orbit coupling", "program": "dft", "known_error": "We have no test on magnets, and in our tests on 54 other crystals with direct gaps over 1.2 eV, it missed the refractive index measured below the gap by 3% on average."}, "notes": ["In a magnet one shift for all transitions is crude, and those within an ion's own shell, which colour many such crystals, are missing.", "The onsets share the error of HSE06's gap. In our tests on 44 magnetic insulators of 3d metals, HSE06 missed the measured gap, mostly an edge of absorption, by 0.7 eV on average, and was usually too wide.", "The remaining notes are on the crystal's structure and ground state.", "In our tests on five chlorides and bromides, the gap in r²SCAN with a U was up to 1.5 eV too narrow.", "r²SCAN+U+rVV10 can choose the wrong magnetic order, or give one to a crystal that really has none."], "caution": "Some of these results are doubtful; see the notes after them.", "values": {"refractive_index_at_long_wavelengths": 1.85, "electronic_permittivity": 3.44, "refractive_index_at_589_nm": 1.93, "abbe_number": 14, "onset_of_direct_absorption_at_1_per_μm_eV": 3.25, "onset_above_band_gap_eV": 0.52, "onset_of_direct_absorption_at_10_per_μm_eV": 3.45, "direct_absorption_at_589_nm_per_μm": 0, "efficiency_of_an_ideal_solar_cell_0.5_μm_thick_by_direct_absorption_percent": 2.8}, "structure": {"cell": {"a": 10.657}, "sites": [["Rb", "8c", 0.25, 0.25, 0.25], ["Na", "4a", 0, 0, 0], ["Cr", "4b", 0.5, 0.5, 0.5], ["Br", "24e", 0.2645, 0, 0]], "relaxed_in": "r²SCAN+U+rVV10 (U = 1 eV on Cr)", "starting_structure": "a calculated one from the Alexandria database"}, "ground_state": {"method": "r²SCAN+U+rVV10", "program": "dft", "energy_above_hull_meV_per_atom": 18, "magnetic_order": "antiferromagnetic"}, "notes_on_the_results": {"notes": ["Every transition is moved up by 0.86 eV, which makes the least direct gap 2.76 eV, as in HSE06. The band gap in HSE06 is 2.73 eV, and without phonons nothing is absorbed between the two.", "The transition across r²SCAN+U+rVV10's least direct gap is forbidden or nearly so: its Kane energy 2|p|²/m is under 0.01 eV. The first transition at that point whose mean Kane energy is 1 eV or more lies 2.31 eV higher.", "Direct absorption that is under 1 per μm, but can still matter in a thick piece, begins at the least direct gap of 2.76 eV.", "Some polarisation reaches 1 per μm at 3.19 eV, and at 3.27 eV all of them do, a spread of 0.09 eV.", "Up to 10 eV, the mean ε₂, smoothed by 0.1 eV, has 5 peaks, of which the lowest in energy and the most prominent are 2.7 at 3.6 eV, 5.1 at 5.3 eV, 1.9 at 7.1 eV and 4.8 at 9.0 eV.", "Sunlight (AM1.5G) offers 3.7 mA/cm² above the band gap of 2.73 eV, of which a film 500 nm thick on a mirror, with no reflection at its front, absorbs 1.3. With only the radiative loss of a perfect absorber with that gap, a film's efficiency would be 2.8%.", "The order of its spins splits polarisations that the given structure makes alike, so the spread of the onsets is unsure, and the birefringence may owe something to that order."]}, "run_times": {"this_property": ["HSE06 single point with band energies (20 atoms, 18 k-points, bands at 5 k-points, spin-polarised): 40 s on 16 vCPUs (Intel Xeon).", "r²SCAN+U+rVV10 single point with independent-particle optics (20 atoms, 64 k-points, 199 bands, k·p interpolation between the k-points, spin-polarised): 2.0 min on 16 vCPUs (Intel Xeon).", "r²SCAN+U+rVV10 single point with independent-particle optics (20 atoms, 64 k-points, 1 k-point for the optics, 48 empty bands, spin-polarised): 32 s on 16 vCPUs (Intel Xeon).", "Together these used 51 vCPU-minutes."]}}